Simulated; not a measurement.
{"material": "amorphous TiO₂", "defect": "interstitial K", "method": "These results are calculated by density functional theory, in the hybrid HSE06 unless a key names another functional. The film is modelled by 6 periodic cells, with no surface, which were chosen from 8 for a low energy and a wide gap. First the learned potential PET-MAD-S 1.6 quenched them from the melt at about 50 K/ps, with springs to keep hot anions from pairing. r²SCAN then aged each by keeping whichever of over 100 local disturbances lowered it, and r²SCAN+rVV10 relaxed it to zero stress. Plain r²SCAN then relaxed its atoms once more. Each site is a random hollow of a cell. The film only relaxes about the defect, and isn't melted or annealed with it, so an impurity that was there during growth may be bonded otherwise. The search can move the defect by a bond or more, and to another place at each charge. Our plane-wave PAW DFT code relaxed each charge at fixed volume and spin, first in r²SCAN (500 eV) from distorted starts and from the neighbouring charges' structures, and then in HSE06 (450 eV) from the best of those, at Γ. Spin–orbit coupling and zero-point motion are left out. Charged cells have Kumagai and Oba's correction, and vertical levels that of Gake et al., both in our own code, with the film's dielectric constants from perturbation theory in r²SCAN, at Γ in one to three of its cells.", "known_error": "In our tests, mostly on vacancies, H and main-group guests in oxides and nitrides, a site's thermodynamic level in HSE06 moved by 0.05 eV in VASP at the same structures (root mean square), by 0.2 in a cell four times as large, and by 0.2 with 60% more starts, which moved a mean of six sites by 0.1. Most hardly moved, and a few by 1 eV or more. Those starts moved HSE06's vertical levels by 0.4 eV, and formation energies in both HSE06 and r²SCAN by 0.2, apart from two sites in Si₃N₄. Where we compared them, HSE06's gaps of such cells lay from about 1.5 eV under measured ones (SiO₂ and AlN) to about 1 over (Nb₂O₅), so whether a level near an edge is in a real film's gap isn't settled.", "check_against_measurements": "In HSE06, eleven vertical levels in amorphous oxides were 0.9 eV from measured absorption, photoemission and detrapping energies (root mean square), which misses our bar of 0.6, though an absorption also has the attraction that these leave out. The error in a change was 1.2 eV, against 2.1 for predicting none. HSE06's thermodynamic levels in two silicate glasses failed against redox potentials in melts: under 80% of pairs were in order, and changes were worse than predicting none. A melt compensates each charge and these cells don't, and the errors follow the defect's charge, by about 1 eV for each unit.", "definitions": "A level is the Fermi level at which two relaxed charges are equal in energy, whatever barrier lies between them. A vertical level keeps the atoms of its first charge, and has no attraction between electron and hole. Each method's edges are its own highest filled and lowest empty levels of the same cell with nothing added. They can be tail states, and they and the film's own traps can lie on the miscoordinated atoms that a fast quench leaves. U is the level at which a charge gains an electron less that at which it loses one. It is given only at sites where every carrier is on or beside the defect, and the spin on the K changes in both steps with no bond between anions made or broken, so its mean needn't be the difference of the mean levels. A carrier counts as spread if under about half of it lies in a sphere of 15 atoms' volume. So small a cell can't hold a shallow, hydrogen-like state. A state with no unpaired electron is spin-restricted. Each method has its own state of each charge, which is the lowest that it found, except that one with a spread carrier has to be 0.7 eV lower to count, and one with a carrier trapped elsewhere 0.5 eV. Charges that weren't tried can be lower, as the film itself can trap further carriers. A bond is any contact within 0.45 Å of the covalent radii's sum that no third atom bridges at over 80°. Formation energies have the Fermi level at the method's own valence edge, and exchange atoms with bcc K. They leave out what the glass itself gained, where undoing the defect shows a gain. If the K held all the change, its formal valence would be the charge. An atom's spin or share is that in its Voronoi cell.", "charges_tried": ["+1", "0"], "site": "2 of 6", "place_angstrom": [9.94, 3.99, 7.65], "the_host_cells_atoms_by_number_of_bonds_in_r2scan": {"O": {"2": 16, "3": 46, "4": 10}, "Ti": {"5": 8, "6": 26, "7": 2}}, "structure_before_relaxing_made_from_the_r2scan_host": {"lattice_angstrom": [[10.793, -0.065, -0.27], [-0.067, 10.968, -0.284], [-0.276, -0.288, 10.715]], "positions_angstrom": {"O1": [7.68, 6.9, 1.8], "O2": [7.91, 8.21, 5.47], "O3": [10.62, 1.47, -0.19], "O4": [2.48, 8.18, 9.56], "O5": [7.06, 0.1, 5.81], "O6": [9.34, 9.24, 10.44], "O7": [0.48, 2.34, 2.52], "O8": [8.64, 2.74, 4.87], "O9": [9.69, 10.28, 5.7], "O10": [10.11, 0.92, 4.14], "O11": [2.57, 9.88, 7.36], "O12": [8.84, 8.46, 7.78], "O13": [8.07, 4.98, 10.7], "O14": [4.33, 8.24, 6.93], "O15": [4.32, 9.82, 9.29], "O16": [4.97, 2.05, 4.67], "O17": [9.86, 8.01, 3.84], "O18": [8.25, 10.81, 8.24], "O19": [2.88, 0.3, 4.16], "O20": [3.62, 3.24, 7.32], "O21": [2.43, 6.11, 8.13], "O22": [8.29, 9.58, 2.93], "O23": [10.29, 6.23, 5.7], "O24": [3.7, 8.66, 4.06], "O25": [3.19, 6.56, 1.28], "O26": [7.42, 1.4, 3.32], "O27": [0.3, 3.58, 5.52], "O28": [8.16, 3.48, 1.76], "O29": [2.38, 2.29, 10.95], "O30": [8.43, 4.74, 6.47], "O31": [6.6, 2.62, 6.76], "O32": [1.12, 6.57, 0.01], "O33": [5.7, 4.17, 8.3], "O34": [7.05, 7.51, 9.61], "O35": [1.03, 5.68, 3.93], "O36": [1.36, 1.11, 6.26], "O37": [6.39, 9.19, 7.71], "O38": [5.96, 7.65, 3.84], "O39": [5.81, 10.2, 2.46], "O40": [5.01, 2.38, 9.98], "O41": [9.69, 2.17, 7.36], "O42": [9.18, 0.67, 1.75], "O43": [7.97, 2.4, 9.58], "O44": [7.0, 10.34, -0.1], "O45": [4.77, 6.48, 9.31], "O46": [5.75, 0.61, 8.55], "O47": [2.72, 3.16, 4.46], "O48": [0.59, 8.34, 7.14], "O49": [8.39, 5.83, 3.86], "O50": [1.73, 4.38, 1.92], "O51": [5.93, 4.85, 0.42], "O52": [4.22, 0.58, 0.74], "O53": [0.42, 10.17, 2.49], "O54": [2.4, 7.18, 5.72], "O55": [1.58, -0.3, 0.36], "O56": [0.13, 0.1, 8.54], "O57": [4.55, 3.57, 2.22], "O58": [5.46, 7.79, 1.02], "O59": [10.3, 5.99, 1.4], "O60": [1.02, 9.45, 4.84], "O61": [9.71, 6.04, 8.53], "O62": [3.93, 5.65, 4.1], "O63": [3.25, 9.34, 1.69], "O64": [4.84, 5.87, 6.65], "O65": [3.21, 4.57, 9.9], "O66": [4.19, 0.79, 6.79], "O67": [9.92, 4.03, 3.16], "O68": [1.45, 7.81, 3.03], "O69": [10.62, 3.69, 10.07], "O70": [6.11, 4.32, 4.86], "O71": [7.11, 6.44, 7.26], "O72": [6.73, 1.64, 0.95], "Ti73": [6.8, 1.71, 5.08], "Ti74": [9.37, 1.26, 8.88], "Ti75": [3.12, 1.49, 5.43], "Ti76": [2.88, 6.72, -0.52], "Ti77": [1.0, 2.9, 0.78], "Ti78": [0.69, 7.38, 4.84], "Ti79": [9.46, 4.66, 4.98], "Ti80": [4.55, 10.14, 7.52], "Ti81": [5.34, 11.38, 10.14], "Ti82": [0.75, 10.3, 6.89], "Ti83": [3.88, 4.9, 8.06], "Ti84": [4.17, 7.09, 5.09], "Ti85": [10.0, 9.93, 3.7], "Ti86": [7.85, 7.73, 3.62], "Ti87": [5.73, 7.37, 8.01], "Ti88": [4.15, 3.65, 0.41], "Ti89": [9.19, 2.19, 3.0], "Ti90": [4.51, 3.84, 3.96], "Ti91": [1.5, 6.31, 1.97], "Ti92": [8.02, 9.75, 6.44], "Ti93": [6.54, 4.63, 6.6], "Ti94": [3.15, 10.07, -0.01], "Ti95": [9.02, 6.75, 7.08], "Ti96": [10.62, 10.78, 0.53], "Ti97": [1.13, 3.84, 3.64], "Ti98": [7.22, 3.37, 0.14], "Ti99": [9.9, 5.3, 10.18], "Ti100": [4.94, 8.68, 2.54], "Ti101": [7.38, 0.04, 2.01], "Ti102": [5.18, 2.3, 7.91], "Ti103": [2.29, 7.95, 7.55], "Ti104": [6.54, 6.63, 0.21], "Ti105": [10.45, 1.89, 5.76], "Ti106": [2.18, 9.62, 3.31], "Ti107": [7.88, 9.18, 9.34], "Ti108": [8.73, 5.3, 2.02], "K109": [9.94, 3.99, 7.65]}}, "gap_in_hse06_ev": 4.27, "gap_in_r2scan_ev": 3.01, "levels": [{"charges": "+1/0", "above_valence_edge_in_hse06_ev": 3.54, "below_conduction_edge_in_hse06_ev": 0.74, "above_valence_edge_in_r2scan_ev": 2.83, "notes_on_hse06": ["Here a carrier lies mainly on the film's atoms beyond the defect's first neighbours at charge 0, in a trap that the film has anyway or that the defect made."]}], "states_in_hse06": [{"charge": "+1", "unpaired_electrons": 0, "lowest_of_the_charges_tried_at_fermi_levels": "below 3.54 eV", "formation_energy_in_r2scan_ev": -5.16, "correction_included_in_hse06_ev": 0.29, "bonds_of_the_added_K": "O at 2.64, O at 2.65, O at 2.66, O at 2.73, O at 2.75, O at 2.98, O at 3.08 Å", "unpaired_electrons_tried_in_either_method": [0], "starts": {"HSE06": 1, "r²SCAN": 7}, "largest_force_ev_per_angstrom": 0.018, "relaxed_positions_of_atoms_that_moved_over_0.15_angstrom": {"O20": [3.6, 3.34, 7.5], "Ti83": [4.03, 5.01, 8.16], "Ti105": [10.36, 1.77, 5.69], "K109": [11.77, 3.91, 7.72]}}, {"charge": "0", "unpaired_electrons": 1, "carriers": "some trapped elsewhere in the film", "lowest_of_the_charges_tried_at_fermi_levels": "above 3.54 eV", "formation_energy_in_r2scan_ev": -2.33, "bonds_of_the_added_K": "O at 2.62, O at 2.65, O at 2.67, O at 2.72, O at 2.75, O at 2.97, O at 3.08 Å", "atoms_with_most_spin": [{"atom": "Ti89", "spin": 0.75, "from_the_added_atom_angstrom": 5.7, "bonds": "O at 2.01, O at 2.04, O at 2.04, O at 2.05, O at 2.08, O at 2.10, O at 2.21 Å"}], "other_minima": [{"uncorrected_energy_over_this_in_hse06_ev": 0.25, "unpaired_electrons": 1}], "unpaired_electrons_tried_in_either_method": [1], "starts": {"HSE06": 2, "r²SCAN": 14}, "largest_force_ev_per_angstrom": 0.024, "relaxed_positions_of_atoms_that_moved_over_0.15_angstrom": {"O10": [10.0, 0.79, 4.12], "O20": [3.59, 3.34, 7.5], "Ti83": [4.02, 5.01, 8.15], "Ti105": [10.31, 1.81, 5.63], "K109": [11.76, 3.9, 7.72]}}]}